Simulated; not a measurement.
{"subject": "InGaZnO₄ with Al on 6.25% of the Ga sites (7.7×10²⁰ cm⁻³)", "series": ["Dopants on 6.25% of the Ga sites of InGaZnO₄ (7.7×10²⁰ cm⁻³)", "Al on Ga in InGaZnO₄"], "host": {"name": "InGaZnO₄", "space_group": "R3m", "conventional_vectors_ang": {"a": [-1.655, 2.867, 0.0], "b": [3.311, 0.0, 0.0], "c": [0.0, 0.0, -25.765]}, "about": "Its lattice was relaxed beforehand in our DFT code, with r²SCAN. It's a crystal with its Ga and Zn in separate layers. Real IGZO has those mixed, and in transistors is mostly amorphous.", "conduction_edge_at": "Γ", "valence_edge_at": "0.33 of the way from Γ to Z"}, "cell": {"about": "One neutral dopant in a periodic cell with the undoped lattice, so the dopants form an ordered array, all of them substitutional, with no pairs, clusters or compensating defects. It doesn't show whether so much can be dissolved, or how much of it would be active in a real sample. In particular, one neutral dopant can't form a negative DX centre by taking another's electron.", "formula": "Zn16In16Ga15O64Al", "nearest_dopants_apart_ang": 11.5, "vectors_ang": [[-6.621, 3.823, 8.588], [6.621, 3.823, 8.588], [0.0, 7.646, -8.588]]}, "structure": {"method": "r²SCAN in VASP 6.6.1 (our patched build), on a k-mesh of 3×3×3, through Γ, with our own optimiser. PBEsol first relaxed 6 starts with no symmetry in a cell of 63 atoms: the dopant on its site, with its neighbours moved out or in, with a bond broken in either of two ways, and shaken. r²SCAN then relaxed the lowest few there, each with the symmetry that it nearly had, and the best once more with no symmetry and a bond stretched. The lowest, and up to three others that might be lower at this concentration, were then relaxed in this cell. A form with less symmetry is taken only if it's lower by about 0.03 eV. In r²SCAN, a dopant whose valence differs from the replaced atom's began with a moment, and unless one is given lost it, or was lower without it. A hybrid's own relaxation, which wasn't run, might trap a carrier that this leaves free.", "site": "Ga site, beside 5 O", "point_group": "3m", "keeps_the_site's_symmetry": true, "dopant's_move_ang": 0.01, "bonds_ang": ["O 1.839", "O 1.839", "O 1.839", "O 1.899", "O 1.914"], "the_replaced_atom's_bonds_ang": ["O 1.911", "O 1.911", "O 1.911", "O 1.954", "O 1.971"], "atoms_near_the_dopant_ang": ["Al 0.000 0.000 0.000", "O 0.000 -1.838 -0.015", "O 1.592 0.919 -0.015", "O -1.592 0.919 -0.015", "O 0.000 0.000 1.899", "O 0.000 0.000 -1.914", "Zn -1.633 0.943 -2.545", "Zn 0.000 -1.885 -2.545", "Zn 1.633 0.943 -2.545", "Ga 1.648 2.846 -0.013", "Ga -1.641 -2.850 -0.013", "Ga -1.648 2.846 -0.013", "Ga -3.289 0.004 -0.013", "Ga 1.641 -2.850 -0.013", "Ga 3.289 0.004 -0.013", "In -1.648 0.952 3.000", "In 0.000 -1.903 3.000", "In 1.648 0.951 3.000", "O 0.000 3.818 -0.030", "O -3.306 -1.909 -0.030", "O 3.306 -1.909 -0.030", "O -1.650 -2.866 1.938", "O 1.650 -2.866 1.938", "O 3.308 0.004 1.938", "O 1.657 2.862 1.938", "O -1.657 2.862 1.938", "O -3.308 0.004 1.938", "O 1.654 2.853 -1.980", "O -1.644 -2.859 -1.980", "O -1.655 2.853 -1.980", "O -3.298 0.006 -1.980", "O 1.644 -2.859 -1.980", "O 3.298 0.006 -1.980"]}, "lattice_strain": {"method": "r²SCAN in VASP 6.6.1 (our patched build): the doped cell's stress, less the undoped cell's and corrected for the plane waves' cutoff and the forces left on its atoms, over the host's stiffness. This is the strain that would free the cell, to first order, averaged over the dopant's orientations. It includes the free carriers' own effect. The bands below are at the undoped lattice, and the gap's further change is the undoped host's under this strain, in r²SCAN.", "known_error": "Against measured lattices, for 17 dopants in Si, Ge, diamond, GaAs, GaSb and two oxides, the median error in the strain over the dopants' density was 0.25 Å³, or 9%, with every sign right, which passed our check. In those oxides, Nb's in SrTiO₃ was 1% too large, and Sn's in In₂O₃ 37% too small. It has no layered host.", "mean_linear_strain_percent": -0.095, "by_axis_percent": {"across c": -0.123, "along c": -0.039}, "linear_strain_over_the_dopants'_density_ang3": -1.24, "gap's_further_change_eV": 0.01}, "bands": {"method": "Each method is a self-consistent run in VASP 6.6.1 (our patched build) on the structure above, with a Gaussian smearing of 0.08 eV and no spin–orbit coupling. Our own script unfolds its orbitals by projecting them on the host's Bloch states. A doped cell's band edge is where most of the weight of the host's edge state has gone, so the dopant's own states may lie in the gap beyond it. Where the dopant splits degenerate states, an edge or valley is the mean of those that fold onto one k-point of the cell. Changes are from the same cell with no dopant, and an edge's own shift is against the mean potential at the cores of the host's atoms beyond the dopant's neighbours. A share on an atom is that of the weight within all the atoms' spheres. Carriers count as free where over half of their orbital (or 35%, if that gives a whole number of them) lies on the host's few states nearest the edge, or nearly all on its nearest dozen, and the edge itself holds some. Two filled orbitals that share one such state evenly count as one. The plane waves reach 430 eV, with the PAW files Al_GW, Ga_d_GW, In_d_GW, O_GW and Zn_GW. The array folds host states near the conduction edge onto each other, and the dopant's self-consistent potential mixes them. The scattering potential is the root-mean-square matrix element between those that first become nearly level, about 1.09 eV from the edge and 0.60 Å⁻¹ apart, times the cell's volume. Where a second band is nearly level at the same wavevector, the mean includes the element with it too, which may be zero by symmetry. In the Born approximation the rate of scattering between them goes as its square. It isn't a mobility, and says nothing of scattering between other states. It's left out where the dopant mixes them strongly with further levels.", "known_error": "For 11 isovalent dopants in tetrahedral hosts and In₂O₃, HSE06's change of gap, with the lattice free, always had the measured sign, and a median error of 0.02 eV, or 18% (15 to 34% in the meta-GGAs). It missed our check on the differences between one host's dopants. In our tests on F in ZnO and Al in Si, a cutoff of 620 eV with finer grids moved the meta-GGAs' change of gap, Fermi level and mass by at most 1%. For Al in 54 atoms of Si, a finer k-mesh moved HSE06's by 3%, 1% and under 1%. The array's shape matters. For 147 dopants in two shapes of cell, scaled to one concentration, r²SCAN's change of gap differed by a median of 0.012 eV (28% of it), and for one in ten by over 0.04 eV, or more than its own size. ", "r²SCAN, a meta-GGA": {"k_mesh": "3×3×3, through Γ", "spin": "It was run without spin.", "outcome": "It gives no free carriers.", "undoped_gap_eV": 1.746, "gap_change_eV": 0.032, "conduction_edge": {"shift_eV": 0.028, "weight_kept_percent": 100, "on_the_dopant_percent": 0.5}, "valence_edge": {"shift_eV": -0.005, "weight_kept_percent": 99, "on_the_dopant_percent": 0.0}, "gap_between_the_cell's_filled_and_empty_bands_at_the_k_points_run_eV": 1.777, "conduction_band_at_the_level_that_one_electron_for_each_dopant_would_reach": {"slope_over_the_undoped_band's": 0.99, "with_only_the_seven_nearest_put_down_to_the_array": 0.99, "with_the_array's_own_slowing": 0.99, "weight_kept_percent": 100, "on_the_dopant_percent": 0.3, "on_the_replaced_atom_when_undoped_percent": 1.0}, "scattering_potential_for_electrons_eV_ang3": 34.0}, "TASK, a meta-GGA made for band gaps": {"k_mesh": "3×3×3, through Γ", "spin": "It was run without spin.", "outcome": "It gives no free carriers.", "undoped_gap_eV": 2.672, "gap_change_eV": 0.034, "conduction_edge": {"shift_eV": 0.028, "weight_kept_percent": 100, "on_the_dopant_percent": 0.4}, "valence_edge": {"shift_eV": -0.006, "weight_kept_percent": 100, "on_the_dopant_percent": 0.0}, "gap_between_the_cell's_filled_and_empty_bands_at_the_k_points_run_eV": 2.706, "conduction_band_at_the_level_that_one_electron_for_each_dopant_would_reach": {"slope_over_the_undoped_band's": 0.99, "with_only_the_seven_nearest_put_down_to_the_array": 0.99, "with_the_array's_own_slowing": 0.99, "weight_kept_percent": 100, "on_the_dopant_percent": 0.3, "on_the_replaced_atom_when_undoped_percent": 1.1}, "scattering_potential_for_electrons_eV_ang3": 41.0}, "LAK, a meta-GGA made for gaps and bonding": {"k_mesh": "3×3×3, through Γ", "spin": "It was run without spin.", "outcome": "It gives no free carriers.", "undoped_gap_eV": 1.978, "gap_change_eV": 0.031, "conduction_edge": {"shift_eV": 0.026, "weight_kept_percent": 100, "on_the_dopant_percent": 0.6}, "valence_edge": {"shift_eV": -0.004, "weight_kept_percent": 99, "on_the_dopant_percent": 0.0}, "gap_between_the_cell's_filled_and_empty_bands_at_the_k_points_run_eV": 2.009, "conduction_band_at_the_level_that_one_electron_for_each_dopant_would_reach": {"slope_over_the_undoped_band's": 0.99, "with_only_the_seven_nearest_put_down_to_the_array": 0.99, "with_the_array's_own_slowing": 0.99, "weight_kept_percent": 100, "on_the_dopant_percent": 0.3, "on_the_replaced_atom_when_undoped_percent": 1.0}, "scattering_potential_for_electrons_eV_ang3": 35.0}, "no_result": {"HSE06": "It wasn't run in this cell."}, "agreement": "The methods agree on the number of free carriers. At the undoped lattice the gap widens in r²SCAN, TASK and LAK."}, "run_times": ["PBEsol relaxation of a doped cell in VASP, 6 runs (63 atoms): 248 to 612 s each on 8 vCPUs (AMD EPYC).", "r²SCAN relaxation of a doped cell in VASP, 4 runs (63 to 112 atoms): 1,440 to 2,822 s each on 32 vCPUs (AMD EPYC).", "r²SCAN bands of the doped cell in VASP (112 atoms): 1,893 s on 32 vCPUs (AMD EPYC).", "r²SCAN bands of the undoped cell in VASP (112 atoms): 1,329 s on 32 vCPUs (Intel Xeon).", "TASK bands of the doped cell in VASP (112 atoms): 5,424 s on 32 vCPUs (Intel Xeon).", "TASK bands of the undoped cell in VASP (112 atoms): 3,031 s on 32 vCPUs (AMD EPYC).", "LAK bands of the doped cell in VASP (112 atoms): 2,431 s on 32 vCPUs (AMD EPYC).", "LAK bands of the undoped cell in VASP (112 atoms): 1,080 s on 32 vCPUs (Intel Xeon).", "r²SCAN stress of the doped cell in VASP (112 atoms): 1,985 s on 32 vCPUs (AMD EPYC).", "r²SCAN stress of the undoped cell in VASP (112 atoms): 1,818 s on 32 vCPUs (AMD EPYC)."]}